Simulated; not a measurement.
{"formula": "LaYInAl", "space_group": "P4mm", "property": "Bader charges", "method": {"name": "r²SCAN, with Bader's analysis of the density", "program": "our DFT code", "known_error": "In our tests on over 100 crystals, our DFT code's and VASP's mean charges of an element differed by 0.01 e in the median, and by about 0.3 e at most, in perchlorates, where our DFT code's match a calculation with all the electrons."}, "notes": ["A Bader charge is not an oxidation state: in a salt it's usually smaller, and in an alloy it also counts how the atoms share the space.", "Our own script averages the atoms' charges, and gives any maximum of the density on a bond between two like atoms of a non-metal or metalloid to those atoms.", "Electrons between the atoms, as in an electride, count as an atom's unless the density has a maximum there."], "structure": {"cell": {"a": 3.771, "c": 7.626}, "sites": [["La", "1a", 0, 0, 0], ["Y", "1a", 0, 0, 0.4811], ["In", "1b", 0.5, 0.5, 0.7164], ["Al", "1b", 0.5, 0.5, 0.2617]], "relaxed_in": "r²SCAN", "starting_structure": "a calculated one from the Alexandria database"}, "values": {"mean_charges_e": {"La": 1.11, "Y": 1.41, "In": -1.24, "Al": -1.28}, "mean_basin_volumes_Å3": {"La": 25.9, "Y": 18.1, "In": 33.7, "Al": 30.7}}, "ground_state": {"method": "r²SCAN", "program": "our DFT code", "energy_above_hull_meV_per_atom": 65, "magnetic_order": "none"}, "run_times": {"this_property": ["Our DFT code, r²SCAN single point with Bader charges (4 atoms, 1,960 k-points): 21 s on 4 vCPUs (AMD EPYC)."]}}